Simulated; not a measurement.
{"formula": "SrZnP", "space_group": "Pnma", "property": "relaxed structure and formation energy", "method": {"name": "r²SCAN", "program": "dft", "known_error": "On compounds other than oxides and halides in our tests, it missed measured formation enthalpies by 0.06 eV per atom and volumes by 1.6% on average. Its competing phases and elements may have used any of our builds. Put on one zero, their energies agreed within 0.13 meV per atom in nine of ten, but about one magnetic run in fifty ended in another state."}, "notes": ["A learned potential took the relaxation's first steps, and DFT finished it. No distortion of lower symmetry was looked for, except any that an order of spins or orbitals brings, so the crystal may be unstable against one.", "The hull is built from a list of measured and predicted phases of these elements, in the same method. Most of those were relaxed by a learned potential and then loosely by DFT, which in a few left the potential's cell as it was.", "The states at the Fermi level are averaged over about 0.1 eV.", "The formation energy is relative to fcc Sr (ferromagnetic in r²SCAN, unlike the real metal; the moments lower that metal by about 8 meV per Sr atom), hcp Zn and black P (measured enthalpies usually start from red P or else from white P, which lies higher).", "Our list of phases has no other structure of this formula, so none was compared."], "values": {"formation_energy_eV_per_atom": -0.824, "energy_above_hull_meV_per_atom": 124, "cohesive_energy_eV_per_atom": 3.04, "band_gap_eV": 0.0, "states_at_fermi_level_per_eV_per_atom": 0.38, "unenhanced_sommerfeld_coefficient_mJ_per_K2_per_mol_of_atoms": 0.89, "density_g_per_cm3": 4.17, "volume_Å3_per_atom": 24.41, "magnetic_order": "none", "dimensions_of_bonding": 3, "is_polar": false, "nearest_neighbours_Å": {"Zn–P": 2.4, "Sr–P": 3.01}, "neighbours": {"Sr": "5 P (1 at 3.01, 2 at 3.07 and 2 at 3.12 Å) [distorted SrP₅ square pyramid]", "Zn": "2 P at 2.40 and 2.46 Å (105° apart) and 2 Zn at 2.83 Å", "P": "2 Zn at 2.40 and 2.46 Å (142° apart) and 5 Sr (1 at 3.01, 2 at 3.07 and 2 at 3.12 Å)"}, "shortest_distances_of_other_pairs_Å": {"Sr–Zn": 3.31}, "lowest_mixture_of_other_formulas": [{"formula": "Sr2ZnP2", "space_group": "Cmc2_1", "share_of_atoms": 0.773, "formation_energy_eV_per_atom": -1.115, "structure_is_from": "Alexandria"}, {"formula": "Sr4Zn51", "space_group": "R-3", "share_of_atoms": 0.167, "formation_energy_eV_per_atom": -0.219, "structure_is_from": "the Materials Project"}, {"formula": "SrZn2P2", "space_group": "P-3m1", "share_of_atoms": 0.061, "formation_energy_eV_per_atom": -0.838, "structure_is_from": "the Materials Project"}], "energy_above_that_mixture_meV_per_atom": 124}, "structure": {"cell": {"a": 7.298, "b": 4.432, "c": 9.056}, "sites": [["Sr", "4c", 0.1364, 0.25, 0.149], ["Zn", "4c", 0.48, 0.25, 0.9044], ["P", "4c", 0.1611, 0.25, 0.8173]], "relaxed_in": "r²SCAN", "before_relaxation": {"source": "a calculated one from the Alexandria database", "space_group": "Pnma", "cell": {"a": 7.333, "b": 4.447, "c": 9.112}, "sites": [["Sr", "4c", 0.1361, 0.25, 0.1494], ["Zn", "4c", 0.4815, 0.25, 0.9056], ["P", "4c", 0.1606, 0.25, 0.8181]]}}, "notes_on_the_results": {"notes": ["Through its 5 P, Sr shares edges with 6 Sr, and corners with 8 Sr (Sr–P–Sr 122 to 154°). That count leaves out Zn.", "No lower state came from starting with parallel spins."]}, "run_times": {"relaxation_and_ground_state": ["The learned potential PET-MAD, first guess at the structure, which DFT may not use (12 atoms): 18 s on 4 vCPUs (AMD EPYC).", "r²SCAN single point, 4 runs (12 atoms): from 9 s (108 k-points, light settings) to 17 s (108 k-points, spin-polarised, light settings) on 4 vCPUs (AMD EPYC), summing to 57 s.", "r²SCAN single point (12 atoms, 320 k-points): 8 s on 16 vCPUs (AMD EPYC).", "r²SCAN relaxation (12 atoms, 120 k-points, 5 steps): 11 s on 16 vCPUs (AMD EPYC).", "r²SCAN single point with band energies (12 atoms, 144 k-points, bands at 158 k-points): 10 s on 16 vCPUs (AMD EPYC).", "Together these used 13 vCPU-minutes."]}}